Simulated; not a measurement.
{"formula": "Na8OI3Br3", "space_group": "R-3m", "property": "relaxed structure and formation energy", "method": {"name": "r²SCAN+rVV10", "program": "dft"}, "notes": ["A learned potential took the relaxation's first steps, and DFT finished it. No distortion of lower symmetry was looked for, except any that an order of spins or orbitals brings, so the crystal may be unstable against one.", "The values with spin–orbit coupling rest on a further run, with no atom moved. All the others leave it out.", "The hull is built from a list of measured and predicted phases of these elements, in the same method. Most of those were relaxed by a learned potential and then loosely by DFT, which in a few left the potential's cell as it was.", "A label such as Na1 counts that element's sites, in the structure's order.", "The formation energy is relative to bcc Na, O₂ molecules, solid I₂ and solid Br₂.", "Our list of phases has no other structure of this formula, so none was compared.", "The gap in r²SCAN+rVV10 is typically 20 to 30% too narrow, by our tests."], "values": {"formation_energy_eV_per_atom": -1.546, "energy_above_hull_meV_per_atom": 54, "cohesive_energy_eV_per_atom": 2.93, "band_gap_eV": 3.05, "gap_is_direct": true, "least_direct_gap_eV": 3.05, "density_g_per_cm3": 3.11, "volume_Å3_per_atom": 29.2, "magnetic_order": "none", "formation_energy_with_spin_orbit_eV_per_atom": -1.539, "band_gap_with_spin_orbit_eV": 3.03, "least_direct_gap_with_spin_orbit_eV": 3.03, "dimensions_of_bonding": 3, "is_polar": false, "nearest_neighbours_Å": {"Na–O": 2.31, "Na–Br": 2.92, "Na–I": 3.11}, "neighbours": {"Na1": "3 Br at 2.92 Å and 3 I at 3.11 Å [NaBr₃I₃ octahedron, angles 85 to 92°]", "Na2": "1 O at 2.31 Å, 2 Br at 3.03 Å and 2 I at 3.17 Å [NaOBr₂I₂ square pyramid]", "O": "6 Na at 2.31 Å", "I": "6 Na (2 at 3.11 and 4 at 3.17 Å)", "Br": "6 Na (2 at 2.92 and 4 at 3.03 Å)"}, "shortest_distances_of_other_pairs_Å": {"Na–Na": 3.22}, "lowest_mixture_of_other_formulas": [{"formula": "Na4OI2", "space_group": "I4/mmm", "share_of_atoms": 0.467, "formation_energy_eV_per_atom": -1.464, "structure_is_from": "the Materials Project"}, {"formula": "NaBr", "space_group": "Fm-3m", "share_of_atoms": 0.4, "formation_energy_eV_per_atom": -1.8, "structure_is_from": "the Materials Project"}, {"formula": "NaI", "space_group": "Fm-3m", "share_of_atoms": 0.133, "formation_energy_eV_per_atom": -1.472, "structure_is_from": "the Materials Project"}], "energy_above_that_mixture_meV_per_atom": 54}, "structure": {"cell": {"a": 8.428, "c": 21.363}, "sites": [["Na", "6c", 0, 0, 0.2577], ["Na", "18h", 0.1306, 0.8694, 0.0608], ["O", "3a", 0, 0, 0], ["I", "9d", 0.5, 0, 0.5], ["Br", "9e", 0.5, 0, 0]], "relaxed_in": "r²SCAN+rVV10", "before_relaxation": {"source": "a calculated one from the Alexandria database", "space_group": "R-3m", "cell": {"a": 8.611, "c": 21.741}, "sites": [["Na", "6c", 0, 0, 0.2576], ["Na", "18h", 0.1299, 0.8701, 0.0606], ["O", "3a", 0, 0, 0], ["I", "9d", 0.5, 0, 0.5], ["Br", "9e", 0.5, 0, 0]]}}, "notes_on_the_results": {"notes": ["Through its 3 I and 3 Br, Na1 shares edges with 12 Na, and corners with 6 Na (Na–Br/I–Na 180°). Through its 1 O, 2 I and 2 Br, Na2 shares edges with 8 Na, and corners with 9 Na (Na–O/Br/I–Na 116 to 180°).", "No moments survive from a start with parallel spins.", "The band gap is direct, at Γ."], "on_the_method": {"known_error": "On compounds with a large volume per atom in our tests, it missed measured formation enthalpies by 0.06 eV per atom and volumes by 1.7% on average. Its competing phases and elements may have used any of our builds. Put on one zero, their energies agreed within 0.13 meV per atom in nine of ten, but about one magnetic run in fifty ended in another state."}}, "run_times": {"relaxation_and_ground_state": ["The learned potential PET-MAD, first guess at the structure, which DFT may not use (15 atoms): 14 s on 4 vCPUs (AMD EPYC).", "r²SCAN+rVV10 single point, 3 runs (15 atoms): from 14 s (16 k-points) to 28 s (3×3×3 k-mesh, spin-polarised) on 4 vCPUs (Intel Xeon), summing to 68 s.", "r²SCAN+rVV10 relaxation (15 atoms, 3×3×3 k-mesh, 5 steps): 9 s on 16 vCPUs (Intel Xeon).", "r²SCAN+rVV10 single point with band energies (15 atoms, 3×3×3 k-mesh, bands at 35 k-points): 10 s on 16 vCPUs (Intel Xeon).", "r²SCAN+rVV10 single point with band energies (15 atoms, 3×3×3 k-mesh, bands at 3 k-points): 13 s on 4 vCPUs (Intel Xeon).", "r²SCAN+rVV10+SOC single point with band energies (15 atoms, 16 k-points, bands at 8 k-points): 11 s on 16 vCPUs (Intel Xeon).", "Together these used 14 vCPU-minutes."]}}